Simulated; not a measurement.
{"formula": "La2O3", "space_group": "P-3m1", "property": "vacancy", "of": {"defect": "La vacancy", "charge": 0}, "method": {"name": "r²SCAN supercell, relaxed in a fixed cell", "program": "dft", "known_error": "In 25 pure metals the vacancy's energy was 0.3 eV from the measured one on average and up to 1.1 eV off, and five vacancies other than O's in compounds with a gap were 0.2 to 1.1 eV too low; no alloy or metallic compound was checked, and of magnetic compounds only two oxides, whose O vacancies were 0.3 and 0.9 eV too high."}, "notes": ["It is in a supercell of 60 atoms that repeats every 10.0 Å.", "In the compound the chemical potential of La is at most its element's, and wherever it is lower, the vacancy costs less by as much.", "Only the neutral defect was calculated, though in a crystal with a gap a charged one may cost less.", "The remaining notes are on the crystal's structure and ground state.", "The gap in r²SCAN is typically 20 to 30% too narrow, by our tests."], "caution": "Some of these results are doubtful; see the notes after them.", "values": {"formation_energy_with_its_atom_put_in_its_element_eV": 12.33, "the_same_with_no_atom_moved_eV": 14.67, "element_as": "double hcp La (space group P6_3/mmc)", "change_of_net_moment_muB": 1.0}, "structure": {"cell": {"a": 3.935, "c": 6.126}, "sites": [["La", "2d", "1/3", "2/3", 0.2461], ["O", "1a", 0, 0, 0], ["O", "2d", "1/3", "2/3", 0.6461]], "relaxed_in": "r²SCAN", "starting_structure": "a calculated one from the Materials Project"}, "ground_state": {"method": "r²SCAN", "program": "dft", "energy_above_hull_meV_per_atom": 0, "magnetic_order": "none"}, "notes_on_the_results": {"notes": ["Relaxing moves the nearest atoms: 7 O by between 0.65 Å inwards and 0.56 Å outwards. That counts only the distance from the site, and the whole move is up to 1.95 Å. The distances that shorten by 0.4 Å or more, to under 3.6 Å, are 1 O–O from 3.14 to 1.35 Å, 1 La–O from 3.68 to 2.82 Å, 1 La–O from 3.68 to 3.07 Å, 1 La–O from 3.68 to 3.21 Å, 1 La–O from 4.59 to 3.33 Å, 1 La–O from 5.39 to 3.45 Å and 5 more, which may include new bonds.", "The crystal's gap in r²SCAN is 4.23 eV, and the vacancy leaves 1.0 empty states in it, about 0.7 eV above the valence band.", "Many real oxides, nitrides and halides trap a hole on one or two anions beside a cation's vacancy, and a functional without exact exchange tends to spread it. So such a vacancy's empty levels may lie much deeper in the gap, and nothing here shows that it is a shallow acceptor.", "A learned potential (PET-OMat) gave DFT its first guess. It also pushed the atoms around this vacancy to look for other minima, and the lowest that it reached in that way led DFT to the form that counts. Such a search can miss a still lower one. Four further starting structures for DFT had a new bond between two of the vacancy's anions. Those gave no clearly lower form. Also relaxed: the same site from a starting structure with bonded anions, 0.04 eV higher (its largest move is O's 2.34 Å, its shortest new contact is O–O at 1.34 Å and its highest filled level lies about 0.4 eV above the valence band); the same site from a starting structure with bonded anions, 0.18 eV higher (its largest move is O's 1.04 Å and its shortest new contact is O–O at 1.33 Å); the same site from a starting structure with bonded anions, 0.85 eV higher (its largest move is O's 3.38 Å and its shortest new contact is O–O at 1.37 Å); the same site from the undistorted crystal, 1.18 eV higher."]}, "run_times": {"this_property": ["The learned potential PET-OMat, relaxations of a supercell with a vacancy (59 atoms, 1 defect position): 28 s on 16 vCPUs (Intel Xeon).", "r²SCAN relaxation in a fixed cell, 13 runs (9 k-points): from 33 s (59 atoms, 8 steps) to 2.6 min (59 atoms, spin-polarised, 9 steps) on 16 vCPUs, summing to 22 min.", "r²SCAN single point, 16 runs (59 atoms, spin-polarised): from 41 s (9 k-points) to 2.1 min (3×3×3 k-mesh) on 16 vCPUs (AMD EPYC), summing to 18 min.", "r²SCAN single point, 2 runs (5 atoms): 5 s (108 k-points) and 6 s (324 k-points) on 4 vCPUs (AMD EPYC).", "Together these used 11 vCPU-hours.", "Its runs, timed or not, include those on the perfect crystal, but not any shared ones behind its element's energy."]}}